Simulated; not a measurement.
{"material": "amorphous Si₉₄Zr₆ oxynitride with 22% N", "family": "silicate glasses and oxynitrides", "design": {"base": "Si", "second": "Zr", "second_percent": 6, "third": null, "third_percent": 0, "fourth": null, "fourth_percent": 0, "nitrogen": 22}, "nominal_atomic_percent": {"N": 14.15, "O": 50.16, "Si": 33.55, "Zr": 2.14}, "method": "One cell of this glass, which learned potentials quenched from the melt and DFT then relaxed. One cell's values scatter about the glass's. Springs kept the hot anions from pairing. So fast a quench leaves more disorder than a real glass has, and the composition may really crystallise or unmix. VASP then calculated the cells in r²SCAN+rVV10 at one k-point, without spin. A cell counts as relaxed if no force is over 0.15 eV/Å. A learned potential proposes how the ions follow a strain or a field, and directions in which it slides are pinned. That can leave one cell's modulus a fifth too high. The moduli are Voigt's averages, an upper bound. Neighbours are counted within 1.32 times the cation's usual distance to its three nearest anions, and their means are over the cations. The mean bond length averages each kind of bond's median. The formation energy is from the elements' crystals and molecules, whose runs had their own cutoff and k-meshes, with no correction. The electrons' responses are plain r²SCAN's. The spectrum is of independent electrons on a finer mesh, with the empty bands raised by HSE06's shift. Tauc's line is fitted where α is 30,000 to 200,000 per cm, and no gap is given where it ends well below the cells' lowest transitions. The index is at 633 nm, from ε∞ in a finite field, with that spectrum's dispersion.", "check_against_measurements": {"summary": "Against measurements on dense films and bulk glasses of oxides and oxynitrides, this method's mean error, and its root-mean-square error in a change, were: density 1% low and 5% (45 cases); Young's modulus 18% low and 21% (29 cases); index 1% high and 3% (34 cases); dielectric constant κ 3% low and 37% (76 cases); Tauc gap 13% low and 23% (31 cases, and 1 with no value). Over amorphous materials of all sorts, they were 1% high and 2% for 50 bond lengths, and 1% high and 13% for 53 coordination numbers. No formation energy or thermal conductivity was compared.", "properties": {"density": {"bar": "met", "least_change_taken_as_resolved": "12%"}, "Young's modulus": {"bar": "missed, with an error in a change of 21% (23% among films), against a bar of 11% and 64% for predicting no change", "least_change_taken_as_resolved": "26%"}, "refractive index": {"bar": "missed, with an error in a change of 4.1% among films, against a bar of 3.5% and 19% for predicting no change", "least_change_taken_as_resolved": "7%"}, "dielectric constant κ": {"bar": "missed, with an error in a change of 37% (45% among films), against a bar of 15% and 90% for predicting no change", "least_change_taken_as_resolved": "57%"}, "Tauc gap": {"bar": "missed, with an error in a change of 23%, against a bar of 9% and 39% for predicting no change", "least_change_taken_as_resolved": "26%"}, "mean bond length": {"bar": "missed, with an error in a change of 2.7% among films, against a bar of 2% and 22% for predicting no change", "least_change_taken_as_resolved": "4%"}, "mean coordination number": {"bar": "missed, with an error in a change of 13% (15% among films), against a bar of 10% and 69% for predicting no change", "least_change_taken_as_resolved": "17%"}}}, "atoms_in_the_cell": {"N": 14, "O": 49, "Si": 32, "Zr": 3}, "density_g_per_cm3": 2.654, "youngs_modulus_gpa": 81.453, "mean_coordination": 4.029, "mean_bond_length_angstrom": 1.692, "formation_energy_ev_per_atom": -2.506, "bulk_modulus_gpa": 46.513, "shear_modulus_gpa": 33.71, "failures": [], "structure_from_the_learned_potential": {"cubic_cell_side_angstrom": 11.044, "positions_angstrom": {"N": [[10.041, 5.274, 3.631], [7.35, 3.647, 8.486], [8.79, 4.737, 6.204], [0.835, 3.433, 2.222], [2.494, 0.733, 5.618], [5.058, 7.757, 7.577], [9.221, 2.928, 3.764], [5.615, 6.888, 3.133], [4.646, 10.86, 10.701], [1.613, 10.114, 7.686], [5.042, 0.423, 3.905], [7.404, 1.902, 1.767], [8.777, 2.212, 10.303], [4.923, 9.155, 1.541]], "O": [[2.362, 4.162, 4.597], [1.063, 6.899, 10.423], [3.304, 7.407, 5.561], [2.444, 9.902, 0.81], [1.998, 8.875, 3.611], [6.779, 9.556, 3.229], [6.465, 9.717, 5.775], [9.046, 5.85, 8.481], [1.112, 1.123, 0.507], [2.827, 3.123, 0.396], [7.185, 4.227, 0.097], [10.704, 1.035, 6.329], [3.501, 8.187, 10.281], [9.39, 3.867, 1.271], [0.334, 3.361, 10.592], [0.212, 10.519, 4.365], [7.69, 0.666, 4.31], [0.949, 6.735, 4.796], [0.406, 9.853, 10.169], [7.462, 10.257, 0.468], [3.951, 5.168, 6.635], [6.349, 8.299, 10.18], [10.653, 8.068, 3.023], [4.966, 3.803, 10.1], [5.846, 10.2, 8.268], [10.119, 3.589, 8.35], [4.358, 2.673, 5.473], [9.032, 8.177, 10.624], [7.364, 7.812, 1.463], [3.033, 2.038, 3.27], [6.248, 1.4, 9.402], [7.366, 4.794, 3.898], [2.625, 6.789, 8.202], [4.0, 9.899, 6.399], [6.669, 6.592, 5.677], [8.466, 1.286, 7.755], [9.91, 10.167, 8.01], [10.935, 8.003, 8.257], [4.407, 4.868, 1.543], [0.174, 10.172, 1.799], [7.586, 7.995, 7.99], [2.895, 6.522, 3.057], [10.89, 1.287, 8.928], [6.213, 5.939, 9.208], [9.507, 7.474, 5.169], [3.804, 0.748, 8.183], [3.192, 5.592, 10.447], [4.799, 4.953, 4.209], [0.663, 2.113, 4.386]], "Si": [[10.252, 3.878, 2.636], [6.417, 4.43, 9.712], [8.072, 1.817, 3.274], [3.873, 9.426, 0.238], [2.89, 10.894, 7.077], [2.306, 7.443, 4.294], [7.601, 8.681, 0.11], [5.384, 9.363, 6.961], [3.844, 4.328, 0.089], [6.278, 5.886, 4.328], [6.259, 7.505, 8.784], [8.138, 3.015, 0.646], [6.377, 10.628, 4.421], [10.324, 2.605, 9.634], [0.504, 9.435, 3.194], [1.756, 2.976, 3.615], [5.055, 0.295, 9.126], [1.296, 2.715, 0.689], [8.797, 4.341, 7.826], [9.987, 0.678, 7.7], [3.734, 6.797, 7.017], [6.111, 8.315, 2.358], [0.806, 0.735, 5.232], [10.537, 6.855, 4.096], [2.57, 6.935, 9.83], [8.827, 4.416, 4.574], [4.309, 5.856, 2.788], [3.8, 4.171, 5.371], [1.016, 10.534, 0.462], [7.666, 2.011, 8.962], [0.337, 9.598, 8.508], [3.802, 1.325, 4.577]], "Zr": [[5.892, 0.028, 1.335], [10.271, 7.012, 9.717], [8.423, 6.873, 6.629]]}}, "structure_relaxed_by_dft": {"cubic_cell_side_angstrom": 11.043, "positions_angstrom": {"N": [[10.04, 5.275, 3.628], [7.338, 3.636, 8.478], [8.801, 4.755, 6.209], [0.837, 3.439, 2.218], [2.481, 0.743, 5.631], [5.055, 7.759, 7.578], [9.218, 2.929, 3.765], [5.632, 6.89, 3.135], [4.656, 10.854, 10.709], [1.6, 10.098, 7.676], [5.03, 0.428, 3.913], [7.404, 1.903, 1.771], [8.773, 2.203, 10.306], [4.921, 9.142, 1.529]], "O": [[2.365, 4.171, 4.592], [1.077, 6.887, 10.435], [3.318, 7.399, 5.55], [2.442, 9.918, 0.812], [2.002, 8.883, 3.606], [6.763, 9.59, 3.198], [6.466, 9.707, 5.761], [9.02, 5.848, 8.501], [1.1, 1.13, 0.503], [2.822, 3.132, 0.388], [7.2, 4.235, 0.086], [10.686, 1.022, 6.327], [3.492, 8.206, 10.264], [9.392, 3.857, 1.276], [0.327, 3.366, 10.586], [0.205, 10.522, 4.359], [7.669, 0.677, 4.323], [0.957, 6.739, 4.791], [0.406, 9.85, 10.169], [7.485, 10.26, 0.454], [3.956, 5.167, 6.645], [6.361, 8.286, 10.185], [10.666, 8.06, 3.004], [4.972, 3.781, 10.111], [5.85, 10.201, 8.263], [10.103, 3.588, 8.354], [4.36, 2.675, 5.471], [9.056, 8.187, 10.607], [7.381, 7.821, 1.463], [3.022, 2.034, 3.27], [6.248, 1.393, 9.413], [7.354, 4.772, 3.924], [2.621, 6.788, 8.2], [4.003, 9.908, 6.398], [6.674, 6.596, 5.69], [8.46, 1.276, 7.757], [9.902, 10.149, 8.018], [10.927, 7.977, 8.268], [4.413, 4.849, 1.558], [0.168, 10.181, 1.797], [7.58, 8.002, 7.989], [2.906, 6.534, 3.04], [10.886, 1.283, 8.922], [6.193, 5.932, 9.206], [9.5, 7.476, 5.148], [3.794, 0.734, 8.194], [3.239, 5.614, 10.451], [4.794, 4.972, 4.223], [0.655, 2.122, 4.387]], "Si": [[10.253, 3.878, 2.639], [6.414, 4.423, 9.701], [8.066, 1.82, 3.284], [3.867, 9.431, 0.241], [2.88, 10.888, 7.081], [2.314, 7.448, 4.285], [7.623, 8.677, 0.101], [5.386, 9.359, 6.956], [3.852, 4.329, 0.094], [6.287, 5.89, 4.337], [6.257, 7.498, 8.784], [8.14, 3.015, 0.645], [6.366, 10.634, 4.42], [10.318, 2.6, 9.633], [0.504, 9.438, 3.188], [1.752, 2.982, 3.613], [5.055, 0.289, 9.132], [1.29, 2.723, 0.685], [8.785, 4.343, 7.827], [9.978, 0.664, 7.701], [3.736, 6.797, 7.016], [6.112, 8.318, 2.348], [0.796, 0.739, 5.232], [10.541, 6.853, 4.086], [2.578, 6.935, 9.829], [8.833, 4.416, 4.581], [4.321, 5.86, 2.788], [3.799, 4.174, 5.376], [1.01, 10.54, 0.461], [7.662, 2.004, 8.963], [0.331, 9.576, 8.514], [3.788, 1.326, 4.582]], "Zr": [[5.923, 0.03, 1.323], [10.276, 6.974, 9.734], [8.438, 6.89, 6.635]]}}, "run_times": ["melt and quench on the learned potential PET-MAD-S 1.6 (with VASP's single points, to correct its pressure), 6 runs (98 to 101 atoms): 3,751 to 7,976 s each on 4 vCPUs (AMD EPYC, Intel Xeon).", "r²SCAN+rVV10 relaxation in VASP, 6 runs (98 to 101 atoms): 259 to 1,425 s each on 16 vCPUs (AMD EPYC, Intel Xeon).", "r²SCAN response to a field in VASP, 4 runs (98 to 101 atoms): 1,181 to 1,474 s each on 16 vCPUs (AMD EPYC, Intel Xeon).", "r²SCAN+rVV10 force constants in VASP, 4 runs (98 to 101 atoms): 571 to 993 s each on 16 vCPUs (AMD EPYC, Intel Xeon).", "r²SCAN+rVV10 elastic constants in VASP, 6 runs (98 to 101 atoms): 657 to 1,297 s each on 16 vCPUs (AMD EPYC, Intel Xeon).", "HSE06 levels in VASP, 4 runs (98 to 101 atoms): 119 to 182 s each on 16 vCPUs (AMD EPYC).", "r²SCAN optical spectrum in VASP, 4 runs (98 to 101 atoms): 386 to 689 s each on 16 vCPUs (AMD EPYC, Intel Xeon).", "r²SCAN response to a field in VASP (again, by damped steps, as the Born charges had missed their sum rule), 2 runs (98 atoms): 1,313 to 1,850 s each on 16 vCPUs (AMD EPYC, Intel Xeon)."]}